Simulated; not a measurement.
{"formula": "Fe6OF11", "space_group": "Cm", "property": "effective masses", "method": {"name": "r²SCAN+U without spin–orbit coupling or phonons, as the bare bands' conductivity masses, averaged over each edge's carriers at 300 K", "program": "The DFT code and BoltzTraP2 26.3.1"}, "notes": ["A carrier's mass is the harmonic mean over directions.", "The distance to the next band is the least at one k-point, among the states within 0.1 eV of the edge.", "The moments are held in their order, which a real crystal may have lost at 300 K. Another order, even of nearly the same energy, can halve or double a heavy mass.", "Values are capped at 50 mₑ. A heavier mass is only rough, and the interpolation's noise can make it far too light.", "The calculated cell is nearly 6 copies of a smaller one. That folds the bands, so the next band can be the same one, brought from another wavevector.", "These masses can depend strongly on the U, and with the same U two codes differed by a quarter in one of our tests. Real carriers in such a crystal may hop as small polarons, which are left out.", "The remaining notes are on the crystal's structure and ground state.", "In our tests on five chlorides and bromides, the gap in r²SCAN with a U was up to 1.5 eV too narrow. We have tested no fluoride, whose gap may be several eV too narrow.", "r²SCAN+U can choose the wrong magnetic order, or give one to a crystal that really has none.", "With a U, an order of the d orbitals can distort a crystal far more than it really does."], "caution": "Some of these results are doubtful; see the notes after them.", "values": {"electron_mass_mₑ": "over 50", "electron_masses_by_direction_mₑ": {"along b": "over 50", "along a": "over 50", "along c": "over 50"}, "electron_density_of_states_mass_mₑ": 27, "effective_density_of_conduction_states_at_300_K_per_cm3": 3.5e+21, "distance_to_the_next_conduction_band_of_its_spin_eV": 0.01, "hole_mass_mₑ": "over 50", "hole_masses_by_direction_mₑ": {"along a": "over 50", "along b": "over 50", "along c": "over 50"}, "hole_density_of_states_mass_mₑ": 25, "effective_density_of_valence_states_at_300_K_per_cm3": 3.2e+21, "distance_to_the_next_valence_band_of_its_spin_eV": 0.02}, "structure": {"cell": {"a": 6.608, "b": 6.691, "c": 9.795, "beta": 90.44}, "sites": [["Fe", "2a", 0, 0, 0], ["Fe", "2a", 0.0003, 0, 0.6649], ["Fe", "2a", 0.0292, 0, 0.331], ["Fe", "2a", 0.4908, 0, 0.179], ["Fe", "2a", 0.4935, 0, 0.4926], ["Fe", "2a", 0.5043, 0, 0.8347], ["O", "2a", 0.3181, 0, 0.3208], ["F", "2a", 0.3022, 0, 0.6682], ["F", "2a", 0.3076, 0, 0.0087], ["F", "2a", 0.697, 0, 0.0114], ["F", "2a", 0.699, 0, 0.6658], ["F", "2a", 0.7199, 0, 0.316], ["F", "4b", 0.0019, 0.2011, 0.8357], ["F", "4b", 0.0064, 0.2007, 0.4999], ["F", "4b", 0.0112, 0.2069, 0.1595]], "relaxed_in": "r²SCAN+U (U = 2.5 eV on Fe)", "starting_structure": "a calculated one from the Alexandria database"}, "ground_state": {"method": "r²SCAN+U", "program": "dft", "energy_above_hull_meV_per_atom": 21, "magnetic_order": "antiferromagnetic"}, "notes_on_the_results": {"notes": ["Electrons: 110 mₑ along b, 210 along a and over 100000 along c, with a harmonic mean of 220. Their density-of-states mass, with all bands and valleys, is 26.8 mₑ. At the edge's own wavevector, the next band of its spin lies 0.06 eV higher. Among the states within 0.1 eV of the edge, that vertical distance falls to about 0.01 eV.", "Holes: 90 mₑ along a, 220 along b and over 100000 along c, with a harmonic mean of 190. Their density-of-states mass, with all bands and valleys, is 25.1 mₑ. At the edge's own wavevector, the next band of its spin lies 0.07 eV lower. Among the states within 0.1 eV of the edge, that vertical distance falls to about 0.02 eV.", "The remaining notes are on the crystal's structure and ground state.", "The crystal's relaxation began in space group Amm2 with 18 atoms in the primitive cell, and didn't keep that symmetry."], "on_the_method": {"known_error": "We have no test on magnets or on bands as narrow as its electrons' and holes', whose masses depend strongly on the functional and the U, and whose real carriers often hop as small polarons."}}, "run_times": {"this_property": ["r²SCAN+U single point with band energies, 5 runs (36 atoms, 98 k-points, spin-polarised): from 85 s (bands at 2 k-points) to 9.0 min (bands at 320 k-points) on 16 vCPUs (Intel Xeon), summing to 21 min.", "BoltzTraP2, band interpolation and Boltzmann transport (36 atoms, 16 bands, 46 irreducible k-points): 6 s on 4 vCPUs (AMD EPYC).", "Together these used 5.5 vCPU-hours."]}}